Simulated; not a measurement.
{"formula": "Ag3ReCl7", "space_group": "Cm", "property": "magnetic ordering temperature, exchange couplings and magnons", "method": {"name": "r²SCAN+rVV10 fit to collinear orders' energies, with a classical Monte Carlo", "program": "The DFT code and UppASD 6.0.2", "known_error": "On insulators in our tests, it came within a quarter of the measured ordering temperature for 8 of 17, and was mostly too high."}, "notes": ["These values belong to the calculated collinear order, which may well not be the real one, and another order would have others.", "The couplings are from the energies of collinear orders, with the relaxed crystal held. 10 runs were made, in cells of up to 22 atoms. The k-meshes have 18 to 24 points.", "The Curie–Weiss temperature is much rougher than an ordering temperature, and can have the wrong sign where couplings compete.", "A coupling's neighbours are the number of such pairs that an atom of its first site has, on average.", "With the same couplings, quantum spins S would have mean-field and Curie–Weiss temperatures (S + 1)/S times as large as these classical ones.", "The values leave out spin–orbit coupling.", "The remaining notes are on the crystal's structure and ground state.", "Without a U, the gap in r²SCAN+rVV10 of a compound with moments on an open d shell can be several times too narrow.", "With spin–orbit coupling a gap in r²SCAN+rVV10 is usually too narrow, so it needn't be nearer the real one than the gap without.", "The magnetic orders were compared without spin–orbit coupling, which is strong on Re, and can change which is lowest.", "r²SCAN+rVV10 can choose the wrong magnetic order, or give one to a crystal that really has none."], "caution": "Some of these results are doubtful; see the notes after them.", "structure": {"cell": {"a": 11.182, "b": 7.059, "c": 7.835, "beta": 121.66}, "sites": [["Ag", "2a", 0, 0, 0], ["Ag", "4b", -0.0482, 0.205, 0.4196], ["Re", "2a", 0.6024, 0, -0.1057], ["Cl", "2a", 0.1203, 0, 0.3684], ["Cl", "2a", 0.5772, 0, 0.167], ["Cl", "2a", 0.6293, 0, 0.6119], ["Cl", "4b", -0.0748, 0.2623, 0.7262], ["Cl", "4b", 0.2712, 0.2572, 0.038]], "relaxed_in": "r²SCAN+rVV10", "starting_structure": "a calculated one from the Alexandria database"}, "values": {"neel_temperature_K": null, "mean_field_temperature_K": null, "curie_weiss_temperature_K": -61, "model_keeps_the_order": null, "magnon_bandwidth_meV": null, "mean_spins_with_what_they_induce_μB": {"Re": 3.0}, "chief_couplings": [{"pair": "Re–Re", "distance_Å": 6.61, "neighbours": 4, "spins": "half opposed", "J_meV": -0.52}, {"pair": "Re–Re", "distance_Å": 7.06, "neighbours": 2, "spins": "opposed", "J_meV": -3.61}, {"pair": "Re–Re", "distance_Å": 7.69, "neighbours": 4, "spins": "half opposed", "J_meV": -1.26}, {"pair": "Re–Re", "distance_Å": 7.84, "neighbours": 2, "spins": "opposed", "J_meV": -0.69}]}, "ground_state": {"method": "r²SCAN+rVV10", "program": "dft", "energy_above_hull_meV_per_atom": 55, "magnetic_order": "antiferromagnetic"}, "notes_on_the_results": {"notes": ["They are fitted to E = −Σ J e·e over pairs of unit vectors, so a positive J favours parallel spins. There are 4 couplings, out to 7.8 Å, which take in those of longer bonds. The fit misses the energies by 0.46 meV per spin, where those energies span 12 meV per spin. So large a misfit could hide weak couplings that matter, so the results are rough.", "All of one atom's couplings add up to: Re +8.60 meV. In such a sum each counts as positive where it favours this order. In the model, parallel spins lie 12 meV per spin above this order, with the structure held.", "Cooled in UppASD, the model ends in a spiral or canted state, 0.07 meV per spin below this order. That gain is 1.7% of the cooled state's energy. In that state the Re–Re pairs at 7.69 Å that are parallel in this order have a mean cosine of −0.14, and the Re–Re pairs at 7.69 Å that are opposed in this order have a mean cosine of −0.04. The gain is under twice what the fit misses its own energies by, so it doesn't show which state is really lower.", "In a classical Monte Carlo (UppASD) the cooled state orders at 13 K, against 34 K in mean field. Since that state isn't the collinear order that was calculated, neither of its temperatures is given as a value. In one direction the order has next to no stiffness, so the Monte Carlo's figure depends much on the shape of the sample that was simulated, and isn't given as a value.", "The remaining notes are on the crystal's structure and ground state.", "The crystal's relaxation moved far from the starting structure."]}, "run_times": {"this_property": ["r²SCAN+rVV10 single point, 10 runs (22 atoms, spin-polarised): from 10 s (18 k-points) to 22 s (24 k-points) on 16 vCPUs (Intel Xeon), summing to 2.9 min.", "UppASD, classical Heisenberg Monte Carlo temperature scan with the model's ground state (2 spins and 12 couplings per cell, supercells of some thousands of spins): 1.9 min on 16 vCPUs (AMD EPYC).", "Together these used 77 vCPU-minutes."]}}